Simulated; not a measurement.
{"material": "P6/mmm LaGa₂(0001) on Fm-3m Co(111)", "family": "joints between two conductors", "design": {"substrate": "Co Fm-3m", "film": "LaGa2", "fit": 1}, "method": "One abrupt interface between two stoichiometric slabs in vacuum, at 0 K, with the film strained to the substrate. Each crystal was relaxed beforehand in r²SCAN+rVV10 in VASP. The learned potential PET-MAD ranked its faces and endings, and with D3 chose the arrangement, and but for a ferromagnet set the film's thinning and inner displacements and each slab's far face, which DFT holds as they are. r²SCAN+rVV10 in our DFT code (PAW, 480 eV, dipole correction) relaxed up to 6 Å on each side of the interface, and the same atoms of each slab alone, for up to three pairs of endings. The values are those of the pair with the highest work of separation less what its two cuts cost in the potential.", "check_against_measurements": {"summary": "The works were compared with published values for 30 pairs. The 6 pairs of solid elements, whose values rest on estimated surface energies, were 0.27 J/m² off (root mean square), but the 24 of a metal on a carbide, nitride or boride, mostly measured as liquid drops and then raised by 28% (the median by which the solid metals' calculated surface energies exceed their liquids' measured surface tensions), were 1.3 J/m² too high on average, and their differences hardly beat predicting none (1.15 against 1.26 J/m²). The work functions of 41 faces, nearly all of elements, were 0.31 eV off, and 0.11 eV too low on average. Works between other compounds, and the distance, are unchecked. About a fifth of the library was added after this comparison: most of its magnets, ordered alloys and semimetals, every crystal of over 24 atoms, and those with Pr, Nd or a noble gas.", "properties": {"work of separation": {"bar": "missed, with an error in a change of 1.18 J/m², against a bar of 0.45 and 1.44 for predicting no change", "least_change_taken_as_resolved": "1.45 J/m²"}, "contact potential": {"bar": "missed, with an error in a change of 0.41 eV, against a bar of 0.30 and 0.82 for predicting no change", "least_change_taken_as_resolved": "0.45 eV"}}}, "known_limit": "Where a line on other endings gives only their values, their warnings weren't printed. Such an ending may have a field, charge in its bands, next to no gap or rearranged atoms, as about half of those in a test of junctions did.", "warnings": ["Nothing tests whether the two crystals would react, or whether this interface could be grown. Other faces, endings or oxygen contents can give very different values."], "substrate": {"formula": "Co", "space_group": "Fm-3m", "lattice_lengths_A": [3.502, 3.502, 3.502], "face": "(111)", "cells_in_the_ending": 1, "outer_planes_before_relaxing": "Co, Co at 2.0 Å", "bare_work_function_eV": 5.2}, "film": {"formula": "LaGa2", "space_group": "P6/mmm", "lattice_lengths_A": [4.283, 4.283, 4.457], "face": "(0001)", "cells_in_the_ending": 1, "outer_planes_before_relaxing": "Ga₂, La at 2.2 Å", "bare_work_function_eV": 4.32}, "fit": "1 cell of LaGa₂(0001) on 3 of Co(111), with [2-1-10] along [1-21], in 15.9 Å² and 27 atoms; the film is strained by +0.1% and +0.1% in the plane and −0.1% along its normal", "values": {"work_of_separation_J_per_m2": 3.51, "shortest_distance_across_A": 2.52, "contact_potential_eV": -0.87}, "standard_errors": {}, "definitions": {"work_of_separation_J_per_m2": "The energy to part the interface into two relaxed slabs, with the film still strained.", "shortest_distance_across_A": "The shortest distance between an atom of the substrate and one of the film.", "contact_potential_eV": "The film's work function less the substrate's, on the bare faces that join."}, "search": ["the learned potential PET-MAD, with D3's dispersion, relaxed 32 placings of 2 pairs of endings, and has a work of separation of 4.07 J/m² for this one", "LaGa₂ ends, before relaxing and in one cell of its face, in Ga₂, La at 2.2 Å", "the potential has no spin, and was given Ni in place of Co", "in the search, ferromagnetic Co kept its bulk's structure throughout"], "other_endings": ["in the same DFT with LaGa₂ ending in La, Ga₂ at 2.2 Å, which ranks 0.52 J/m² behind: contact potential −1.76 eV and work of separation 3.00 J/m²"], "bonding": "shortest distance across 2.52 Å (Ga–Co, the film's atom first); contacts within 1.17 times their covalent radii and 0.7 Å of both atoms' shortest: Ga–Co 37.7 per nm² at 2.52 Å", "structure": {"cell_A": [[0.0, 4.289, 0.0], [-3.715, -2.145, 0.0], [0.0, 0.0, 35.84]], "symbols": "Co Co Co Co Co Co Co Co Co Co Co Co Co Co Co Co Co Co La Ga Ga La Ga Ga La Ga Ga", "substrate_atoms": 18, "positions_from_the_learned_potential_A": [[-1.24, 0.71, 6.53], [-2.48, 1.43, 8.55], [-2.48, 0.0, 10.57], [-1.24, 0.71, 12.59], [-2.48, 1.43, 14.61], [-2.48, 0.0, 16.64], [-2.48, -1.43, 6.53], [-3.71, -0.71, 8.55], [0.0, 0.0, 10.57], [-2.48, -1.43, 12.59], [-0.0, 1.43, 14.61], [0.0, 0.0, 16.64], [-0.0, 2.86, 6.53], [-1.24, 3.57, 8.55], [-1.24, 2.14, 10.57], [0.0, 2.86, 12.59], [-1.24, 3.57, 14.61], [-1.24, 2.14, 16.64], [-1.25, 0.71, 29.31], [-0.01, 2.85, 27.4], [-2.48, 2.85, 27.4], [-1.24, 0.71, 25.07], [-0.01, 2.85, 22.93], [-2.49, 2.85, 22.93], [-1.24, 0.71, 20.67], [-0.0, 2.86, 18.6], [-2.48, 2.86, 18.6]], "relaxed_positions_A": [[-1.24, 0.71, 6.53], [-2.48, 1.43, 8.55], [-2.48, 0.0, 10.57], [-1.24, 0.71, 12.58], [-2.47, 1.43, 14.61], [-2.47, 0.0, 16.6], [-2.48, -1.43, 6.53], [-3.71, -0.71, 8.55], [0.0, 0.0, 10.57], [-2.48, -1.43, 12.58], [0.01, 1.43, 14.61], [-0.0, 0.0, 16.59], [0.0, 2.86, 6.53], [-1.24, 3.57, 8.55], [-1.24, 2.14, 10.57], [0.0, 2.86, 12.58], [-1.23, 3.57, 14.61], [-1.24, 2.14, 16.6], [-1.24, 0.71, 29.36], [-0.0, 2.85, 27.44], [-2.48, 2.85, 27.44], [-1.23, 0.71, 25.12], [-0.0, 2.86, 22.98], [-2.48, 2.86, 22.98], [-1.24, 0.71, 20.68], [0.0, 2.86, 18.67], [-2.48, 2.86, 18.67]], "largest_force_eV_per_A": 0.069}, "run_times": ["structure search with the learned potential PET-MAD and D3 (27 atoms): 134 s on 16 vCPUs (AMD EPYC).", "r²SCAN+rVV10 relaxation of a slab in our DFT code, 3 runs (9 to 27 atoms): 43 to 1,428 s each on 16 vCPUs (AMD EPYC).", "r²SCAN+rVV10 single point of a slab in our DFT code, 3 runs (9 to 27 atoms): 30 to 1,037 s each on 16 vCPUs (AMD EPYC, Intel Xeon).", "r²SCAN+rVV10 relaxation of a slab in our DFT code, 2 runs (18 to 27 atoms): 71 to 359 s each on 16 vCPUs (Intel Xeon).", "r²SCAN+rVV10 single point of a slab in our DFT code, 2 runs (18 to 27 atoms): 52 to 102 s each on 16 vCPUs (AMD EPYC)."]}